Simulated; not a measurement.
{"formula": "Ba3CoNb2O9", "space_group": "P-3m1", "property": "surface energy and band edges", "of": {"face": "(0 1 -1 2)", "termination": "half a plane of O, with BaNbO at 0.53 Å beneath it as cut"}, "method": {"name": "r²SCAN+U (U = 2.3 eV on Co) on a slab, with HSE06 for the band edges that are marked so", "program": "dft", "known_error": "Magnets with a gap are untested, and on ten faces of other crystals ionisation energies were on average 0.8 eV too low in r²SCAN and 0.4 eV off in HSE06, and up to 1.7 and 1.1 too low. No slab in those tests had a U."}, "notes": ["The slab was started in the crystal's magnetic order, and no other was tried at the face.", "The moments are sizes, for each element's outermost atoms, however deep those lie. Each is within a sphere whose radius is about 0.4 of its atom's shortest bond, so a change in that bond at the face changes the value by that alone.", "The cut leaves half of one plane on each side, and a face that ends in a whole plane can have very different values.", "The cut breaks 25.3 Ba–O (2.88 to 2.91 Å), 5.6 Nb–O (2.09 Å) and 2.8 Co–O (2.13 Å) bonds per nm², for the two new faces together.", "The slab is bare and stoichiometric. A learned potential (PET-OMat) chose its cut and starting positions, from which r²SCAN+U relaxed it, with its middle held. A reconstruction may have been missed.", "The remaining notes are on the crystal's structure and ground state.", "In our tests on oxides, the gap in r²SCAN with a U missed measured ones by 0.5 eV on average, and was about as often too wide as too narrow.", "r²SCAN+U can choose the wrong magnetic order, or give one to a crystal that really has none."], "caution": "Some of these results are doubtful; see the notes after them.", "values": {"surface_energy_J_per_m2": 0.94, "ionisation_energy_eV": 5.13, "electron_affinity_eV": 2.59, "ionisation_energy_hse06_eV": 5.59, "electron_affinity_hse06_eV": 2.22, "gap_at_face_eV": 2.54, "tensile_surface_stress_averaged_over_directions_N_per_m": 0.8, "outer_atoms_move_out_from_slab_middle_A": {"O": 0.38}, "moment_within_spheres_of_topmost_atoms_μB": {"Co": 2.58}, "their_moment_within_spheres_in_the_crystal_μB": {"Co": 2.65}}, "structure": {"cell": {"a": 5.783, "c": 7.114}, "sites": [["Ba", "1a", 0, 0, 0], ["Ba", "2d", "1/3", "2/3", 0.3357], ["Co", "1b", 0, 0, 0.5], ["Nb", "2d", "1/3", "2/3", 0.8227], ["O", "3e", 0.5, 0, 0], ["O", "6i", 0.1722, 0.8278, 0.6753]], "relaxed_in": "r²SCAN+U (U = 2.3 eV on Co)", "starting_structure": "a calculated one from the Materials Project", "slab": {"atoms": 90, "thickness_A": 17.4, "surface_cell": {"a": 5.78, "b": 12.29, "gamma": 90.0}}}, "ground_state": {"method": "r²SCAN+U", "program": "dft", "energy_above_hull_meV_per_atom": 0, "magnetic_order": "antiferromagnetic"}, "notes_on_the_results": {"notes": ["Relaxing moves O atoms by up to 1.5 Å, so the values are of a face that has rearranged, and may no longer end as it was cut.", "In HSE06 the crystal and the slab may have their open shells in different states, so its band edges are less sure.", "In the slab's middle, the orbitals that have a U started from the crystal's own filling. Near its faces they went on from a thinner slab's, which had started from that too. The free atoms were slightly shaken. Some or all of the outer Co ions ended in another filling than the crystal's. The outer ions' other fillings weren't searched, and one may lie lower."]}, "run_times": {"this_property": ["The learned potential PET-OMat, first guess at the structure, which DFT may not use (30 atoms): 8 s on 4 vCPUs (Intel Xeon).", "The learned potential PET-OMat, screening and relaxations of candidate slabs, 4 runs: from 87 s (at most 96 atoms, 1 face) to 4.5 min (at most 200 atoms, 4 faces) on 16 vCPUs, summing to 12 min.", "r²SCAN+U relaxation in a fixed cell, 9 runs (spin-polarised): from 69 s (30 atoms, 32 k-points, 6 steps) to 22 min (150 atoms, 4 k-points, cell with vacuum, 9 steps) on 16 vCPUs (AMD EPYC), summing to 56 min.", "r²SCAN+U single point, 13 runs (spin-polarised): from 13 s (30 atoms, 40 k-points) to 11 min (150 atoms, 6 k-points, cell with vacuum) on 16 vCPUs (AMD EPYC), summing to 36 min.", "r²SCAN+U single point with band energies, 4 runs (spin-polarised): from 9 s (30 atoms, 18 k-points, bands at 1 k-point) to 12 min (150 atoms, 6 k-points, bands at 14 k-points, cell with vacuum) on 16 vCPUs (AMD EPYC), summing to 28 min.", "HSE06 single point with band energies (30 atoms, 18 k-points, bands at 4 k-points, spin-polarised): 72 s on 16 vCPUs (AMD EPYC).", "HSE06 single point, with its SCF unconverged, 2 runs (60 atoms, 6 k-points, spin-polarised, cell with vacuum): 14 to 26 min each on 16 vCPUs (AMD EPYC).", "HSE06 single point, with its SCF unconverged (90 atoms, 4 k-points, spin-polarised, cell with vacuum): 50 min on 32 vCPUs (Intel Xeon).", "HSE06 single point (90 atoms, 4 k-points, spin-polarised, cell with vacuum): 15 h on 32 vCPUs (Intel Xeon).", "HSE06 single point (60 atoms, 3 k-points, spin-polarised, cell with vacuum): 84 min on 16 vCPUs (AMD EPYC).", "Together these used 580 vCPU-hours.", "These runs were for 3 cuts of its faces together."]}}